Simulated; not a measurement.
{"material": "amorphous SiO₂/largely crystalline HfO₂ with an oxide layer of 75% Sc and 25% Sm", "family": "dipole layers between amorphous silica and largely crystalline hafnia", "design": {"dopant": "Sm", "codopant": "Sc", "share": 75}, "added_cations_1e14_per_cm2": {"Sc": 5.44, "Sm": 1.81}, "method": "Learned potentials made this structure. NEP89 quenched the two films, and PET-MAD relaxed them, and then, with every mass set to 25 u, melted the middle of the stack at 5000 K, held it at 3200 K for 4.5 ps, cooled it to 1400 K in 9 ps and then to 100 K, and relaxed it. r²SCAN in our DFT code at 500 eV (PAW, Γ point, dipole correction) then relaxed it for up to 12 steps, towards 0.12 eV/Å. Atoms tagged 0 stayed where the potentials put them, and those tagged 2 moved as one body. The undoped stacks' and crystalline oxides' values were calculated beforehand in our DFT code, with the same PAW files. A threshold shift is the vacuum step of a blank, which is the same stack with a layer of HfO₂, less this stack's. The learned potential is poor for open 4f shells, so it melted Y in place of Sm, and only the DFT relaxation tells the two apart. There Sm is trivalent, with its 4f electrons held in the core, so their levels are left out of the gap.", "check_against_measurements": "This method missed its check: for six elements, differences between mean shifts were 0.32 V off, where 0.25 was allowed and predicting no change gives 0.44. That supports a large change's direction, and not its size. The other quantities are unchecked. Measured with Sc alone, in other stacks: −0.05 V for a whole film of its oxide, with fixed charge taken out (Adachi et al., ECS Transactions 11(4), 157, 2007). No measured shift was compared for Sm.", "limits": "There is no silicon channel, gate metal or fixed charge, and the layer was put at the interface by hand. The potentials have no explicit long-range electrostatics. PET-MAD's energies favour large dipoles more than r²SCAN's do, so it probably exaggerates differences between layers. The slab's free faces can set its gap. The melt's height is fixed by an assumed volume for each oxide, which the added thickness mostly repeats.", "note": "This is one small glass. Its step scatters from glass to glass by 0.6 to 1.2 V, depending on the layer, so only the mean of many is a prediction. A state's shares are as our DFT code divides it among the atoms, and another division would give other shares.", "caution": "Some of these results are doubtful; see the notes after them.", "zero_of_the_shifts": "The blank only adds HfO₂ to HfO₂, which should shift nothing, yet its vacuum step lies 0.26 ± 0.05 V from that of the stack with no layer, for an unknown cause. So the zero of these shifts is unsure by about that much, and those from the blank were mostly more negative than the measured ones. This layer's mean shift is negative from the blank and positive from the stack with no layer, so the calculation doesn't show which way it moves a threshold.", "threshold_shift_of_all_cells_V": {"mean": -0.193, "standard_error": 0.064, "cells": 128, "mean_from_the_stack_with_no_layer": 0.072}, "r2SCAN": {"vacuum_step_hafnia_less_silica_eV": -1.636, "slab_gap_eV": 4.503, "highest_filled_state_shares": {"Si": 0.0, "O": 0.95, "Hf": 0.04, "Sc": 0.0, "Sm": 0.0}, "lowest_empty_state_shares": {"Si": 0.01, "O": 0.4, "Hf": 0.48, "Sc": 0.11, "Sm": 0.0}, "threshold_shift_V": 0.156, "largest_force_left_eV_per_angstrom": 0.102, "dopants": {"Sc": {"effective_coordination_number": 4.89, "oxygen_bond_angstrom": 2.067, "share_of_its_oxygens_on_Si": 0.31, "share_of_its_oxygens_on_Hf": 0.76}, "Sm": {"effective_coordination_number": 5.65, "oxygen_bond_angstrom": 2.327, "share_of_its_oxygens_on_Si": 0.46, "share_of_its_oxygens_on_Hf": 0.85}}, "Si_O_Si_bridges": 38, "oxygens_on_one_Si": 20, "O_O_bonds": 0}, "structure_from_the_learned_potentials": {"cell_angstrom": [10.5, 10.5, 29.0], "elements": "Si O Si O O O O O O Si O O Si O O O Si O O O Si O O O Si O O O O O Si O Si Si Si Si Si Si O O O O O Si Si O O O Si O O Si O Si Si O O Si O Si O O O O Si O O O O O Si O O Hf O O O O O O O O Hf Hf O Hf O O Hf O O O O O O O O O Hf Hf Hf Hf Hf Hf Hf O Hf O O O O O Hf Hf Hf Hf O O O Hf O O O Hf O O O Hf O O O O O Hf Hf O O O O Hf O Hf O O Sc O O O O Sm O Sc Sc O O Sc O Sm O Sc O O Sc O", "tags": "00101001100001000111111100000101000011100011011011010110011001000110111021122122111211212121211222121211122111121121221122221122221212211212122111111111111111111111", "positions_angstrom": [[4.132, 8.754, 6.041], [2.688, 8.373, 5.339], [1.465, 1.675, 12.701], [7.721, 10.191, 6.402], [10.411, 2.18, 12.607], [3.812, 10.216, 6.649], [1.936, 1.716, 6.16], [3.487, 4.747, 15.46], [0.179, 4.301, 15.437], [5.612, 3.394, 6.753], [0.353, 2.418, 8.249], [10.269, 0.332, 6.756], [8.254, 7.881, 8.577], [9.152, 2.74, 10.409], [8.756, 3.938, 8.012], [3.432, 5.638, 8.459], [9.342, 2.672, 8.843], [3.909, 10.384, 10.459], [0.194, 8.859, 15.163], [6.292, 1.218, 9.862], [9.796, 3.503, 16.546], [6.332, 3.6, 11.056], [8.053, 9.256, 11.732], [1.395, 6.304, 10.081], [0.407, 1.832, 6.711], [3.043, 1.366, 8.429], [9.001, 9.326, 8.559], [4.945, 4.82, 6.33], [0.233, 7.231, 5.661], [2.386, 8.846, 12.142], [9.237, 6.753, 6.099], [3.518, 7.847, 9.959], [8.638, 3.799, 6.385], [2.546, 6.866, 9.084], [3.883, 5.871, 6.904], [1.753, 7.31, 6.187], [0.606, 6.11, 11.489], [4.894, 8.585, 13.728], [3.73, 7.451, 13.971], [9.83, 2.774, 5.884], [2.514, 5.866, 6.009], [5.71, 3.415, 8.357], [10.301, 4.7, 11.535], [3.619, 8.938, 11.139], [7.04, 8.724, 6.183], [4.124, 2.587, 10.363], [0.232, 7.248, 17.451], [8.46, 1.379, 8.365], [5.679, 2.707, 9.847], [2.787, 8.861, 16.154], [4.424, 7.41, 6.929], [8.441, 7.695, 11.576], [5.634, 8.903, 5.379], [6.711, 3.053, 12.559], [9.542, 3.325, 11.855], [9.16, 6.843, 7.722], [8.917, 5.226, 5.672], [3.195, 1.317, 10.062], [8.007, 7.295, 10.037], [3.354, 1.25, 6.861], [6.888, 8.104, 7.705], [10.068, 7.348, 11.712], [7.098, 3.296, 6.088], [4.581, 2.198, 6.349], [8.854, 0.055, 7.515], [1.966, 1.404, 11.153], [5.06, 8.837, 12.083], [1.863, 7.658, 7.806], [7.669, 6.743, 12.628], [8.251, 3.58, 12.785], [0.028, 7.324, 15.822], [8.114, 7.74, 5.436], [9.208, 1.65, 23.606], [5.202, 3.653, 15.646], [9.278, 2.098, 15.993], [6.399, 1.647, 23.657], [9.209, 5.152, 23.604], [8.139, 8.694, 20.024], [1.469, 3.398, 21.845], [3.964, 8.648, 23.607], [5.483, 7.021, 17.864], [0.14, 1.7, 19.749], [3.844, 0.209, 16.253], [0.003, 10.396, 23.233], [6.262, 5.38, 15.981], [4.374, 3.378, 19.54], [3.959, 1.654, 23.602], [5.403, 5.176, 19.622], [7.836, 1.649, 22.134], [5.383, 1.562, 19.512], [4.0, 6.897, 21.648], [2.963, 3.385, 18.126], [9.215, 8.65, 23.607], [2.168, 1.362, 16.273], [2.865, 8.598, 19.953], [3.956, 5.152, 23.608], [6.398, 5.148, 23.658], [3.994, 3.405, 21.648], [6.839, 5.331, 18.13], [5.253, 6.898, 23.233], [4.304, 10.306, 19.613], [2.588, 5.15, 22.132], [2.067, 8.73, 14.125], [9.484, 7.018, 19.475], [4.217, 6.916, 19.566], [6.719, 3.399, 21.844], [0.006, 6.899, 23.229], [0.356, 0.028, 17.808], [5.368, 10.14, 17.681], [0.39, 3.312, 17.811], [8.105, 1.842, 19.714], [9.245, 3.397, 21.65], [9.427, 3.454, 19.528], [1.788, 4.722, 14.301], [7.836, 5.149, 22.133], [1.693, 1.664, 18.391], [9.248, 10.397, 21.649], [1.149, 5.149, 23.655], [0.12, 8.689, 19.602], [9.435, 10.462, 19.427], [1.149, 1.648, 23.661], [6.405, 8.65, 23.659], [6.722, 10.398, 21.841], [5.248, 3.399, 23.231], [5.414, 8.63, 19.867], [0.113, 5.276, 19.553], [6.724, 6.9, 21.847], [5.256, 10.397, 23.232], [1.472, 10.399, 21.845], [3.999, 10.395, 21.65], [2.843, 6.762, 17.999], [9.249, 6.9, 21.647], [5.858, 3.476, 17.759], [2.591, 8.65, 22.133], [2.585, 1.649, 22.134], [2.904, 1.66, 20.048], [2.902, 5.146, 20.038], [1.475, 6.9, 21.839], [8.056, 5.055, 19.926], [10.499, 3.397, 23.233], [7.999, 10.35, 17.987], [7.841, 8.649, 22.134], [1.156, 8.647, 23.656], [8.608, 4.128, 17.52], [1.641, 8.704, 18.24], [1.435, 6.747, 15.144], [2.179, 2.942, 13.451], [2.914, 10.454, 18.175], [8.046, 7.002, 18.072], [4.076, 6.871, 16.129], [6.608, 1.444, 12.644], [6.556, 0.003, 11.37], [1.74, 5.066, 18.429], [4.114, 9.92, 14.301], [6.075, 8.056, 14.682], [7.404, 6.489, 14.504], [1.645, 5.903, 12.713], [0.196, 0.542, 15.632], [5.242, 1.681, 16.042], [6.617, 1.396, 17.936], [5.884, 3.72, 13.8], [9.138, 6.731, 15.319], [6.836, 8.659, 18.415], [1.419, 0.342, 13.694]]}, "structure_after_r2SCAN": {"cell_angstrom": [10.5, 10.5, 29.0], "elements": "Si O Si O O O O O O Si O O Si O O O Si O O O Si O O O Si O O O O O Si O Si Si Si Si Si Si O O O O O Si Si O O O Si O O Si O Si Si O O Si O Si O O O O Si O O O O O Si O O Hf O O O O O O O O Hf Hf O Hf O O Hf O O O O O O O O O Hf Hf Hf Hf Hf Hf Hf O Hf O O O O O Hf Hf Hf Hf O O O Hf O O O Hf O O O Hf O O O O O Hf Hf O O O O Hf O Hf O O Sc O O O O Sm O Sc Sc O O Sc O Sm O Sc O O Sc O", "tags": "00101001100001000111111100000101000011100011011011010110011001000110111021122122111211212121211222121211122111121121221122221122221212211212122111111111111111111111", "positions_angstrom": [[4.132, 8.754, 6.041], [2.688, 8.373, 5.339], [1.542, 1.884, 12.592], [7.721, 10.191, 6.402], [10.445, 2.278, 12.67], [3.812, 10.216, 6.649], [1.936, 1.716, 6.16], [3.521, 5.052, 15.249], [0.15, 4.547, 15.12], [5.612, 3.394, 6.753], [0.353, 2.418, 8.249], [10.269, 0.332, 6.756], [8.254, 7.881, 8.577], [9.236, 2.78, 10.421], [8.756, 3.938, 8.012], [3.432, 5.638, 8.459], [9.342, 2.672, 8.843], [3.868, 10.463, 10.353], [0.221, 9.158, 15.026], [6.313, 1.26, 9.837], [9.768, 3.924, 16.332], [6.387, 3.67, 10.985], [8.145, 9.342, 11.712], [1.343, 6.31, 9.998], [0.407, 1.832, 6.711], [3.043, 1.366, 8.429], [9.001, 9.326, 8.559], [4.945, 4.82, 6.33], [0.233, 7.231, 5.661], [2.372, 9.013, 11.995], [9.237, 6.753, 6.099], [3.535, 7.85, 9.939], [8.638, 3.799, 6.385], [2.546, 6.866, 9.084], [3.883, 5.871, 6.904], [1.753, 7.31, 6.187], [0.624, 6.202, 11.436], [4.958, 8.936, 13.582], [3.788, 7.82, 13.805], [9.83, 2.774, 5.884], [2.514, 5.866, 6.009], [5.71, 3.415, 8.357], [10.376, 4.768, 11.609], [3.635, 9.028, 11.029], [7.04, 8.724, 6.183], [4.153, 2.636, 10.368], [0.331, 7.571, 17.296], [8.46, 1.379, 8.365], [5.697, 2.744, 9.835], [2.821, 9.28, 15.948], [4.424, 7.41, 6.929], [8.466, 7.774, 11.537], [5.634, 8.903, 5.379], [6.74, 3.16, 12.498], [9.578, 3.405, 11.864], [9.16, 6.843, 7.722], [8.917, 5.226, 5.672], [3.192, 1.404, 10.027], [7.995, 7.323, 10.037], [3.354, 1.25, 6.861], [6.888, 8.104, 7.705], [10.08, 7.421, 11.66], [7.098, 3.296, 6.088], [4.581, 2.198, 6.349], [8.854, 0.055, 7.515], [1.924, 1.567, 11.042], [5.114, 9.022, 11.93], [1.863, 7.658, 7.806], [7.666, 6.842, 12.573], [8.277, 3.654, 12.758], [0.103, 7.626, 15.671], [8.114, 7.74, 5.436], [9.307, 2.151, 23.348], [5.241, 4.023, 15.483], [9.118, 2.517, 15.939], [6.498, 2.148, 23.399], [9.308, 5.653, 23.346], [8.233, 9.182, 19.768], [1.568, 3.9, 21.587], [4.063, 9.149, 23.35], [5.59, 7.477, 17.676], [0.233, 2.19, 19.494], [3.869, 0.622, 16.005], [0.102, 10.898, 22.975], [6.271, 5.78, 15.774], [4.443, 3.835, 19.281], [4.058, 2.156, 23.344], [5.471, 5.635, 19.405], [7.935, 2.15, 21.876], [5.464, 2.015, 19.241], [4.099, 7.399, 21.39], [3.025, 3.882, 17.856], [9.314, 9.152, 23.349], [2.197, 1.801, 16.012], [2.951, 9.097, 19.703], [4.055, 5.653, 23.35], [6.497, 5.649, 23.4], [4.093, 3.907, 21.39], [6.916, 5.793, 17.94], [5.352, 7.4, 22.975], [4.383, 10.775, 19.355], [2.687, 5.651, 21.874], [2.078, 9.025, 13.97], [9.563, 7.486, 19.223], [4.306, 7.393, 19.34], [6.818, 3.9, 21.586], [0.105, 7.4, 22.971], [0.415, 0.492, 17.578], [5.416, 10.544, 17.432], [0.425, 3.777, 17.542], [8.195, 2.307, 19.495], [9.344, 3.899, 21.392], [9.506, 3.921, 19.291], [1.835, 4.948, 14.13], [7.935, 5.65, 21.875], [1.764, 2.149, 18.119], [9.347, 10.898, 21.391], [1.248, 5.651, 23.397], [0.201, 9.16, 19.344], [9.506, 10.942, 19.178], [1.248, 2.149, 23.403], [6.504, 9.152, 23.401], [6.821, 10.899, 21.583], [5.347, 3.9, 22.973], [5.502, 9.111, 19.652], [0.181, 5.72, 19.361], [6.823, 7.401, 21.589], [5.355, 10.898, 22.974], [1.571, 10.9, 21.587], [4.098, 10.897, 21.392], [2.904, 7.248, 17.819], [9.348, 7.402, 21.389], [5.936, 3.927, 17.552], [2.69, 9.151, 21.875], [2.684, 2.151, 21.876], [2.989, 2.164, 19.779], [2.979, 5.623, 19.79], [1.574, 7.402, 21.581], [8.129, 5.555, 19.691], [10.598, 3.899, 22.976], [8.069, 10.81, 17.735], [7.94, 9.15, 21.876], [1.255, 9.149, 23.398], [8.67, 4.665, 17.308], [1.722, 9.174, 18.004], [1.498, 7.027, 14.999], [2.257, 3.187, 13.248], [2.971, 10.935, 17.928], [8.123, 7.477, 17.825], [4.148, 7.209, 15.932], [6.638, 1.553, 12.618], [6.662, 0.101, 11.339], [1.778, 5.567, 18.207], [4.238, 10.307, 14.091], [6.151, 8.461, 14.543], [7.454, 6.882, 14.451], [1.759, 6.129, 12.578], [0.104, 0.951, 15.369], [5.294, 2.074, 15.892], [6.678, 1.829, 17.648], [5.873, 3.906, 13.652], [9.227, 7.001, 15.192], [6.902, 9.127, 18.174], [1.575, 0.563, 13.574]]}, "notes_on_the_results": {"known_limit": "Where our DFT code holds a lanthanide's 4f shell in the core, it uses pslibrary's PAW files with an added f projector. That projector was set by agreement with VASP, so a repeat in VASP isn't wholly independent. "}, "run_times": ["melt and quench of 2 cells with the learned potential PET-MAD, 64 runs (164 atoms): 2,531 to 5,647 s each on 4 vCPUs (AMD EPYC, Intel Xeon).", "r²SCAN relaxation in our DFT code, 128 runs (164 atoms): 131 to 772 s each on 16 vCPUs (AMD EPYC, Intel Xeon).", "HSE06 single point in our DFT code, 4 runs (164 atoms): 539 to 1,003 s each on 16 vCPUs (AMD EPYC, Intel Xeon)."]}